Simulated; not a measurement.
{"formula": "BiSbTe3", "space_group": "R3m", "property": "point defect", "of": {"defect": "Sn on Bi's site"}, "method": {"name": "HSE06 supercell at one k-point, with the atoms held where r²SCAN+rVV10 left them after a search in PBEsol, and corrected for its size", "program": "VASP 6.6.1, with our DFT code for the band gap and the permittivities, and pydefect 0.10.1 for the correction", "known_error": "Twenty donors' levels were 0.13 eV from measured ones on average, but the eight deeper than 0.1 eV were 0.3 off and the worst 1.2."}, "notes": ["Only the nearest neighbours are listed, so longer bonds may be left out.", "The remaining notes are on the crystal's structure and ground state.", "Without spin–orbit coupling, the gap in r²SCAN+rVV10 of a compound of Pb, Bi or Po can be far wider than the real one, as it is in PbTe and Bi₂Te₃.", "With spin–orbit coupling a gap in r²SCAN+rVV10 is usually too narrow, so it needn't be nearer the real one than the gap without."], "caution": "Some of these results are doubtful; see the notes after them.", "values": {"host_band_gap_eV": 0.64, "stable_charges": [0, -1], "transition_levels": [{"charges": "0/-1", "above_valence_band_eV": null, "below_conduction_band_eV": null}]}, "structure": {"cell": {"a": 4.338, "c": 31.251}, "sites": [["Bi", "3a", 0, 0, 0], ["Sb", "3a", 0, 0, 0.2046], ["Te", "3a", 0, 0, 0.3893], ["Te", "3a", 0, 0, 0.6006], ["Te", "3a", 0, 0, 0.8181]], "relaxed_in": "r²SCAN+rVV10", "starting_structure": "a calculated one from the Materials Project"}, "ground_state": {"method": "r²SCAN+rVV10", "program": "our DFT code", "energy_above_hull_meV_per_atom": 2, "magnetic_order": "none"}, "notes_on_the_results": {"notes": ["Charges from +1 to −1 were calculated, in a supercell of 50 atoms whose images lie 11.5 Å apart. There, at one mean-value k-point, away from Γ, VASP relaxed six defect structures with PBEsol, and then, with r²SCAN+rVV10, the best at each charge that the defect held. A relaxation stops, often at its first step in the second functional, once it is predicted to gain under 4 meV more in the first or 8 meV in the second, and that gain is counted. One that runs out of steps may have up to 50 meV left. The size correction (after Kumagai and Oba) uses a static permittivity of 23 to 150 by axis, from our DFT code's perturbation theory with r²SCAN. That functional gives this crystal a direct gap of only 0.51 eV, so the permittivity is a rough one, from a coarse k-mesh that avoids the points of high symmetry.", "VASP then ran HSE06 on three of the defect's structures and on the perfect cell, with the atoms held. Those are the states that were stable in r²SCAN or might become so, and the hybrid hasn't tested any other charge. The valence-band top is the perfect cell's highest level, moved by r²SCAN's step from its k-point to the true top, and the gap of 0.6 eV is HSE06's by our DFT code. Spin–orbit coupling is left out, and may narrow that gap by up to about 1 eV.", "A carrier is widely spread in the hybrid. In so small a cell its exchange with itself and the size correction then make its level too deep, so that isn't settled. In our tests such acceptors came out 0.15 to 0.35 eV deeper than measured.", "A charge of +1 isn't counted, since its last carriers are probably the band's own, which only so small a cell holds near the defect.", "As the Fermi level rises through the gap, the defect's charge seems to go from +1 to 0, then −1. (+1/0) isn't settled, and came out 0.01 eV above the valence-band top and 0.63 eV below the conduction-band bottom. (0/−1) isn't settled, and came out 0.02 eV above the valence-band top and 0.63 eV below the conduction-band bottom.", "Counting from the valence-band top, the study from r²SCAN+rVV10's energies, in the same gap, has (0/−1) shallow, under 0.01 eV from the valence-band top by a hydrogen-like model.", "At a charge of −1, it has 6 Te at 3.03 to 3.26 Å, where Bi had 6 Te at 3.05 to 3.25 Å. At a charge of 0, with one unpaired electron and 45% of the atoms' spin on one Sn and six Te, it has 6 Te at 3.00 to 3.28 Å, where Bi had 6 Te at 3.05 to 3.25 Å. At a charge of +1, it has 6 Te at 2.98 to 3.25 Å, where Bi had 6 Te at 3.05 to 3.25 Å.", "At a charge of +1 and 0 a carrier has a wide orbital, which in so small a cell gains up to 0.08 eV too much by exchange with itself, so it may be bound that much less."]}, "run_times": {"this_property": ["Our DFT code, r²SCAN single point, 2 runs (5 atoms): 9 s (64 k-points) and 10 s (338 k-points) on 4 vCPUs.", "Our DFT code, r²SCAN single point with band energies, 4 runs (5 atoms): from 8 s (144 k-points, bands at 14 k-points) to 15 s (144 k-points, bands at 88 k-points) on 4 vCPUs, summing to 39 s.", "Our DFT code, HSE06 single point with band energies (5 atoms, 100 k-points, bands at 9 k-points): 97 s on 16 vCPUs (AMD EPYC).", "Our DFT code, r²SCAN DFPT permittivity and Born charges with their ground state (5 atoms, 50 k-points): 2.5 min on 4 vCPUs (AMD EPYC).", "Our DFT code, r²SCAN DFPT Γ-point phonons with their ground state (5 atoms, 50 k-points): 6.8 min on 4 vCPUs (Intel Xeon 6975P-C).", "pydefect, finite-size charge corrections, 8 runs: 2 to 3 s each on 4 vCPUs (Intel Xeon), summing to 20 s.", "Its runs, timed or not, include those on the perfect crystal, and the semilocal search for the defect's structures."]}}